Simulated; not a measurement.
{"property": "segregation of a dopant, solute or vacancy to a planar fault", "host": "Ir", "host_structure": "fcc", "fault": "intrinsic stacking fault on (1 1 1)", "guest": "Co on a site of Ir", "series": ["Guests on sites of Ir at the intrinsic stacking fault on (1 1 1) in fcc Ir"], "definition": "A segregation energy is that of the cell with the guest at a site, less that with it at the reference, 12.2 Å from the fault's middle. A negative one means that the fault binds the guest.", "method": "r²SCAN, with plane waves and PAW, in a fixed periodic cell of 132 sites, in which the faults lie 24 Å apart and the guest 9.4 Å from its images. The learned potential PET-MAD, which knows no charge, relaxed 15 starts, with the guest or its neighbours pushed off each site. r²SCAN relaxed every atom, from each ideal site, keeping each start's symmetry. The plane waves faded out smoothly about a cutoff of 570 eV, with Gaussian smearing of 0.2 eV, and energies are taken to zero width. It was relaxed on 4×4×1 k-points, and its energy is on 7×7×2. The DFT code's search for lower electronic states ran on each final structure, on the coarser mesh, and included magnetic ones. PBEsol and RPBE repeated the main sites as single points on r²SCAN's structures, at 390 and 390 eV. The structures were scaled by 0.996 for PBEsol and 1.011 for RPBE, which brings the pure host to that functional's own volume. There is no spin–orbit coupling, and no vibration or temperature. Neighbours are listed out to 3.32 Å, or to 1.22 times the nearest one's distance if that is more.", "known_errors": "No segregation energy has been checked directly. The changes that they imply in an intrinsic fault's energy missed their check against four measured alloys of Cu and Ag, with 5 to 10% of solute: all fell, as measured, but the median error was 75% (8 mJ/m²), and the three of Cu fell too far. Wider or longer cells, or denser k-meshes, moved the energies of ten substitutional solutes in nonmagnetic elemental metals by 0.005 eV (5%) on average, and at most by 0.02. Larger cells weren't tried in compounds. A search with three times the starts and no symmetry changed one of 13 cases drawn at random, none of them an interstitial, by over 0.01 eV. That was Ni in TiN, by 0.06, which can leave its site in several directions. A metal's expansion is an estimate, corrected by the finer mesh's stress and a guessed stiffness, and can differ by 0.05 Å from its relaxed structure's.", "doubts": ["Some of these results are doubtful; see the notes after them."], "segregation_energy_on_the_site_nearest_the_fault's_middle_eV": {"r2SCAN": -0.182, "PBEsol": -0.18, "RPBE": -0.178}, "agreement": "The methods agree on the sign. They span 0.004, or 2% of their mean size.", "sites": [{"height_ang": -1.12, "segregation_energy_eV": {"r2SCAN": -0.182, "PBEsol": -0.18, "RPBE": -0.178}, "r2SCAN": {"without_the_guest": {"stacking": "hexagonal", "neighbours_ang": "9 Ir at 2.718, 3 Ir at 2.741", "bader_charge_e": -0.02}, "neighbours_ang": "9 Ir at 2.697, 3 Ir at 2.709", "move_off_the_site_ang": 0.01, "bader_charge_e": 0.61, "moment_muB": 2.08, "segregation_on_the_coarser_mesh_eV": -0.206}}, {"height_ang": -3.34, "segregation_energy_eV": {"r2SCAN": -0.094, "PBEsol": -0.054, "RPBE": -0.062}, "r2SCAN": {"without_the_guest": {"stacking": "cubic", "neighbours_ang": "6 Ir at 2.715, 6 Ir at 2.719", "bader_charge_e": 0.02}, "neighbours_ang": "9 Ir at 2.693, 3 Ir at 2.700", "move_off_the_site_ang": 0.0, "bader_charge_e": 0.63, "moment_muB": 2.03, "segregation_on_the_coarser_mesh_eV": -0.094}}, {"height_ang": -5.55, "segregation_energy_eV": {"r2SCAN": 0.008}, "r2SCAN": {"without_the_guest": {"stacking": "cubic", "neighbours_ang": "3 Ir at 2.713, 9 Ir at 2.720", "bader_charge_e": 0.0}, "neighbours_ang": "9 Ir at 2.698, 3 Ir at 2.703", "move_off_the_site_ang": 0.0, "bader_charge_e": 0.61, "moment_muB": 1.98, "segregation_on_the_coarser_mesh_eV": 0.022}}, {"height_ang": -10.0, "segregation_energy_eV": {"r2SCAN": -0.007}, "r2SCAN": {"without_the_guest": {"stacking": "cubic", "neighbours_ang": "12 Ir at 2.719", "bader_charge_e": 0.0}, "neighbours_ang": "12 Ir at 2.700", "move_off_the_site_ang": 0.0, "bader_charge_e": 0.62, "moment_muB": 1.99, "segregation_on_the_coarser_mesh_eV": -0.012}}, {"height_ang": -12.22, "role": "the reference", "stands_at_eV": 0.0, "r2SCAN": {"without_the_guest": {"stacking": "cubic", "neighbours_ang": "12 Ir at 2.719", "bader_charge_e": 0.0}, "neighbours_ang": "12 Ir at 2.700", "move_off_the_site_ang": 0.0, "bader_charge_e": 0.61, "moment_muB": 1.98}}], "change_in_the_fault's_energy_for_each_percent_of_those_sites_mJ_per_m2": {"about": "It's an estimate for dilute guests spread at random, with no segregation. One part sums the energies on the 6 atomic planes of Ir nearest the fault, and is uncertain by about 1.1, from the reference alone. The other is from the clean fault's energies in the DFT code under biaxial strains of ±2%, as each per cent changes the lattice by −0.056%, taken as alike along all axes.", "r2SCAN": -12.4, "its_parts": {"from_the_sites": -13.4, "from_the_lattice": 0.9}}, "relaxation_volume_at_the_reference_from_the_cell's_pressure_r2SCAN_ang3": -2.4, "clean_fault_r2SCAN": {"energy_mJ_per_m2": 437, "expansion_along_the_normal_ang": 0.01, "volume_for_each_site_ang3": 14.22}, "perfect_crystal_r2SCAN": {"space_group": "Fm-3m (225)", "unstrained_cell_to_which_the_indices_refer": {"a_ang": 3.845, "b_ang": 3.845, "c_ang": 3.845, "alpha": 90.0, "beta": 90.0, "gamma": 90.0}, "bulk_modulus_at_fixed_shape_and_sites_GPa": 377}, "structures_r2SCAN": {"about": "The atoms are those nearest the guest, in Å from it, with z along the fault's normal.", "cell_ang": [[8.157, -4.709, 0.0], [0.0, 9.419, 0.0], [0.0, 0.0, 24.431]], "at_a_height_of_-1.12_ang": ["Co 0.000 0.000 0.000", "Ir 1.348 0.778 -2.198", "Ir 0.000 -1.557 -2.198", "Ir -1.348 0.778 -2.198", "Ir 1.346 2.339 -0.004", "Ir 2.698 -0.004 -0.004", "Ir -1.353 -2.335 -0.004", "Ir 1.353 -2.335 -0.004", "Ir -2.698 -0.004 -0.004", "Ir -1.346 2.339 -0.004", "Ir 1.353 0.781 2.213", "Ir 0.000 -1.563 2.213", "Ir -1.353 0.781 2.213", "Ir -2.710 -1.565 -2.210", "Ir 2.710 -1.565 -2.210", "Ir 0.000 3.129 -2.210", "Ir -2.715 -1.567 2.231", "Ir 2.715 -1.567 2.231", "Ir 0.000 3.134 2.231", "Ir 0.000 0.000 4.432", "Ir -1.358 -0.784 -4.427", "Ir 0.000 1.568 -4.427", "Ir 1.358 -0.784 -4.427", "Ir 2.719 3.136 -2.210", "Ir 4.075 0.787 -2.210", "Ir -1.356 -3.923 -2.210", "Ir 1.356 -3.923 -2.210", "Ir -4.075 0.787 -2.210", "Ir -2.719 3.136 -2.210", "Ir -4.076 -2.353 -0.003"], "at_the_reference": ["Co 0.000 0.000 0.000", "Ir 1.349 2.336 0.000", "Ir 2.698 0.000 0.000", "Ir -1.349 -2.336 0.000", "Ir 1.349 -2.336 0.000", "Ir -2.698 0.000 0.000", "Ir -1.349 2.336 0.000", "Ir 1.350 0.780 -2.206", "Ir -1.350 -0.780 2.206", "Ir 1.350 -0.780 2.206", "Ir 0.000 -1.559 -2.206", "Ir 0.000 1.559 2.206", "Ir -1.350 0.780 -2.206", "Ir 2.712 1.566 2.210", "Ir -2.712 -1.566 -2.210", "Ir 0.000 -3.131 2.210", "Ir 2.712 -1.566 -2.210", "Ir -2.712 1.566 2.210", "Ir 0.000 3.131 -2.210", "Ir 1.358 0.784 4.435", "Ir -1.358 -0.784 -4.435", "Ir 0.000 -1.568 4.435", "Ir 1.358 -0.784 -4.435", "Ir -1.358 0.784 4.435", "Ir 0.000 1.568 -4.435", "Ir -4.077 -0.788 2.216", "Ir 2.720 3.137 -2.216", "Ir -2.720 -3.137 2.216", "Ir 4.077 0.788 -2.216", "Ir -1.356 -3.924 -2.216"]}, "notes_on_the_results": {"doubts": ["In PBEsol the largest moments at the main sites are 1.15, 1.43 and 1.28 μB, unlike r²SCAN's, so its energies are of another magnetic state."]}, "run_times": ["r²SCAN relaxation of the perfect crystal, in the DFT code (1 atoms): 14 s on 8 vCPUs (AMD EPYC).", "r²SCAN relaxation of a fault, with single points of it and of the perfect crystal, in the DFT code, in which at least one calculation stopped for want of memory (11 atoms): 489 s on 16 vCPUs (AMD EPYC).", "a search of a guest's sites and forms on the learned potential PET-MAD (132 atoms): 79 s on 16 vCPUs (AMD EPYC).", "r²SCAN runs of the wide cell without a guest, in the DFT code, 2 runs (132 atoms): 134 to 470 s each on 16 vCPUs (AMD EPYC, Intel Xeon).", "r²SCAN relaxation and single point of a guest at one site, in the DFT code, 5 runs (132 atoms): 1,015 to 4,793 s each on 16 vCPUs (AMD EPYC, Intel Xeon).", "PBEsol search for the perfect crystal's volume, in the DFT code (1 atoms): 5 s on 8 vCPUs (AMD EPYC).", "PBEsol single points on r²SCAN's structures, in the DFT code, 3 runs (132 atoms): 547 to 916 s each on 16 vCPUs (AMD EPYC).", "RPBE search for the perfect crystal's volume, in the DFT code (1 atoms): 4 s on 8 vCPUs (AMD EPYC).", "RPBE single points on r²SCAN's structures, in the DFT code, 3 runs (132 atoms): 626 to 1,083 s each on 16 vCPUs (AMD EPYC, Intel Xeon)."]}